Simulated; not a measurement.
{"formula": "Co2VGa", "space_group": "Fm-3m", "property": "vacancy", "of": {"defect": "V vacancy", "ends_as": "Co on V's site beside a vacancy of Co", "charge": 0}, "method": {"name": "r²SCAN supercell, relaxed in a fixed cell", "program": "dft", "known_error": "In 25 pure metals the vacancy's energy was 0.3 eV from the measured one on average and up to 1.1 eV off; no alloy or metallic compound was checked, and of magnetic compounds only two oxides, whose O vacancies were 0.3 and 0.9 eV too high."}, "notes": ["It is in a ferromagnetic supercell of 64 atoms that repeats every 9.9 Å.", "In the compound the chemical potential of V is at most its element's, and wherever it is lower, the vacancy costs less by as much.", "The remaining notes are on the crystal's structure and ground state.", "r²SCAN can give a metal moments that are too large, or that the real one lacks, and can choose the wrong order."], "values": {"formation_energy_with_its_atom_put_in_its_element_eV": 2.5, "the_same_with_no_atom_moved_eV": 3.42, "element_as": "bcc V (space group Im-3m)", "change_of_net_moment_muB": 1.0}, "structure": {"cell": {"a": 5.718}, "sites": [["Co", "8c", 0.25, 0.25, 0.25], ["V", "4a", 0, 0, 0], ["Ga", "4b", 0.5, 0.5, 0.5]], "relaxed_in": "r²SCAN", "starting_structure": "a measured one from the Crystallography Open Database"}, "ground_state": {"method": "r²SCAN", "program": "dft", "energy_above_hull_meV_per_atom": 0, "magnetic_order": "ferromagnetic"}, "notes_on_the_results": {"notes": ["Relaxing moves the nearest atoms: 8 Co by between 2.41 Å inwards and 0.01 Å outwards; 6 Ga by 0.01 Å inwards on average. One Co atom moves into the empty site and leaves its own, so the defect is an antisite beside a vacancy of Co. The distances that shorten by 0.4 Å or more, to under 3.6 Å, are 3 Co–Co from 2.86 to 2.45 Å, 3 Co–Co from 4.04 to 2.49 Å, 1 Co–Co from 4.95 to 2.55 Å and 3 Co–Ga from 4.74 to 2.92 Å.", "A learned potential (PET-OMat) gave DFT its first guess. It also pushed the atoms around this vacancy to look for other minima, and the lowest that it reached in that way led DFT to the form that counts. Such a search can miss a still lower one. Also relaxed: the same site from its first guess, 0.57 eV higher (its largest move is Co's 0.07 Å). That comparison is only on the relaxation's coarser k-points."]}, "run_times": {"this_property": ["The learned potential PET-OMat, relaxations of a supercell with a vacancy (63 atoms, 1 defect position): 31 s on 16 vCPUs (AMD EPYC).", "r²SCAN relaxation in a fixed cell, 3 runs (3×3×3 k-mesh, spin-polarised): from 32 s to 1.8 min (both of those: 63 atoms, 5 steps) on 16 vCPUs (AMD EPYC), summing to 3.6 min.", "r²SCAN single point, 2 runs (4 atoms, spin-polarised): 7 s (432 k-points) and 15 s (3,456 k-points) on 4 vCPUs (AMD EPYC).", "r²SCAN single point, 2 runs (63 atoms, spin-polarised): 61 s (3×3×3 k-mesh) and 4.6 min (6×6×6 k-mesh) on 16 vCPUs (AMD EPYC).", "Together these used 2.6 vCPU-hours.", "Its runs, timed or not, include those on the perfect crystal, but not any shared ones behind its element's energy."]}}